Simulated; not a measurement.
{"formula": "Sc2Mo3Si4", "space_group": "Pnma", "property": "Seebeck coefficient against doping and temperature", "of": {"carriers": "holes"}, "method": {"name": "Boltzmann equation at a constant relaxation time, on r²SCAN's bands with spin–orbit coupling", "program": "The DFT code and BoltzTraP2 26.3.1", "known_error": "In our tests on six undoped semimetals at 300 K, it had the wrong sign in four, and missed the measured coefficients by 9 to 177 μV/K. In later tests with the DFT code on ScAs and WSi₂, whose bands overlap by over 1 eV, it had the right signs, and missed their small coefficients by up to 7 μV/K. In our tests on 18 doped crystals with gaps under 1 eV in r²SCAN, it missed 76 measured coefficients by 24 μV/K in the median, and nine in ten by under 100. Our checks add no k-points between the lines that a note describes, so a value can occasionally be off by several times what they show, above all where many bands cross near an edge, as in a supercell."}, "notes": ["Each mass is that of one parabolic band with as many holes and the same conductivity or Seebeck coefficient. Those are of the holes alone, and count the undoped crystal's own among them.", "The values without an axis are for grains of all orientations side by side.", "While one sign of carrier conducts, the coefficient depends on how the relaxation time changes with energy, and not on its length. The second set of values has scattering in proportion to the density of states, which in doped crystals missed measurements by more, nearly always falling short, and sometimes had the wrong sign. Among undoped semimetals it had the measured sign in CoSi, NbP, NbAs, TaAs and ScAs, but on r²SCAN's bands not in Fe₂VAl.", "Doping only moves the Fermi level in the static crystal's bands, which is crude at 10²¹ per cm³. Phonon drag and polarons are left out, and whether the crystal can be so doped or so heated isn't calculated."], "caution": "Some of these results are doubtful; see the notes after them.", "values": {"net_doping_per_cm3": [1e+18, 1e+19, 1e+20, 1e+21], "seebeck_coefficient_microvolt_per_K": {"300 K": [11, 12, 23, 64], "600 K": [-4, -4, 2, 44], "900 K": [-15, -14, -11, 16]}, "seebeck_coefficient_with_scattering_by_density_of_states_microvolt_per_K": {"300 K": [-11, -11, -3, 11], "600 K": [-36, -36, -33, -7], "900 K": [-34, -34, -33, -16]}, "seebeck_coefficient_by_axis_microvolt_per_K": {"a": {"300 K": [-38, -37, -26, 36], "600 K": [-72, -71, -66, -13], "900 K": [-80, -80, -77, -45]}, "b": {"300 K": [34, 35, 48, 85], "600 K": [42, 43, 48, 78], "900 K": [43, 43, 45, 61]}, "c": {"300 K": [19, 20, 25, 30], "600 K": [-27, -26, -23, -1], "900 K": [-60, -60, -58, -39]}}, "conductivity_over_relaxation_time_1e18_per_ohm_m_s": {"300 K": [13, 13, 14, 21], "600 K": [21, 21, 21, 23], "900 K": [27, 27, 27, 28]}, "conductivity_over_relaxation_time_by_axis_1e18_per_ohm_m_s": {"a": {"300 K": [11, 11, 11, 13], "600 K": [19, 19, 18, 16], "900 K": [26, 26, 26, 23]}, "b": {"300 K": [20, 20, 21, 38], "600 K": [33, 33, 33, 42], "900 K": [41, 41, 42, 47]}, "c": {"300 K": [8.9, 8.9, 9.1, 12], "600 K": [12, 11, 11, 12], "900 K": [14, 14, 14, 13]}}, "undoped_seebeck_coefficient_microvolt_per_K": {"300 K": 10, "600 K": -4, "900 K": -15}, "undoped_seebeck_coefficient_with_scattering_by_density_of_states_microvolt_per_K": {"300 K": -11, "600 K": -36, "900 K": -34}, "undoped_seebeck_coefficient_by_axis_microvolt_per_K": {"a": {"300 K": -38, "600 K": -72, "900 K": -80}, "b": {"300 K": 34, "600 K": 42, "900 K": 43}, "c": {"300 K": 19, "600 K": -27, "900 K": -60}}, "undoped_conductivity_over_relaxation_time_1e18_per_ohm_m_s": {"300 K": 13, "600 K": 21, "900 K": 27}, "undoped_conductivity_over_relaxation_time_by_axis_1e18_per_ohm_m_s": {"a": {"300 K": 11, "600 K": 19, "900 K": 26}, "b": {"300 K": 20, "600 K": 33, "900 K": 41}, "c": {"300 K": 8.9, "600 K": 12, "900 K": 14}}, "undoped_carriers_of_each_sign_per_cm3": {"300 K": 2.7e+20, "600 K": 6.1e+20, "900 K": 1e+21}, "fermi_level_below_the_valence_band_top_eV": {"300 K": [0.03, 0.03, 0.04, 0.09], "600 K": [0.02, 0.02, 0.03, 0.07], "900 K": [0.01, 0.01, 0.02, 0.06]}, "conductivity_mass_in_electron_masses": {"300 K": [1.1, 1.1, 1.1, 1.5], "600 K": [1.8, 1.8, 1.8, 2.0], "900 K": [2.4, 2.4, 2.4, 2.6]}, "seebeck_mass_in_electron_masses": {"300 K": [3.1, 3.1, 3.1, 3.0], "600 K": [3.0, 3.0, 3.0, 2.9], "900 K": [2.7, 2.7, 2.7, 2.6]}, "highest_power_factor_over_relaxation_time_1e10_W_per_m_K2_s": {"300 K": 8.7, "600 K": 4.4, "900 K": 0.73}, "doping_at_that_power_factor_per_cm3": {"300 K": 1e+21, "600 K": 1e+21, "900 K": 1e+21}, "seebeck_coefficient_at_that_power_factor_microvolt_per_K": {"300 K": 64, "600 K": 44, "900 K": 16}, "overlap_of_these_bands_eV": 0.08}, "structure": {"cell": {"a": 6.539, "b": 12.628, "c": 6.774}, "sites": [["Sc", "8d", 0.0032, 0.0929, 0.1697], ["Mo", "4c", 0.1651, 0.25, 0.4943], ["Mo", "8d", 0.1708, 0.6236, 0.3334], ["Si", "4c", 0.0329, 0.25, 0.8749], ["Si", "4c", 0.299, 0.25, 0.1383], ["Si", "8d", 0.1642, 0.0449, 0.5372]], "relaxed_in": "r²SCAN", "starting_structure": "a calculated one from the Materials Project"}, "ground_state": {"method": "r²SCAN", "program": "dft", "energy_above_hull_meV_per_atom": 0, "magnetic_order": "none"}, "notes_on_the_results": {"notes": ["The undoped crystal's own electrons and holes change the coefficient by 10 μV/K or more up to 10²¹ per cm³ at 300 K, up to 10²¹ at 600 K and up to 10²¹ at 900 K, and the second set's often at heavier doping and lower temperature too. Those values, of which some even have their sign reversed, hang on the overlap, and on giving electrons and holes the same relaxation time.", "The bands have an overlap of 0.08 eV, against an overlap of 0.10 eV without spin–orbit coupling. A narrow gap or an overlap can change much with the method, and these results with it.", "The sums count the calculated bands' states within 1.2 eV of the band edges, with BoltzTraP2's limit on the Fermi function's argument (fd._FD_XMAX) set to 60. For the second set, our script finds the mean squared velocity at each energy in bins of 0.005 meV, on up to eight randomly shifted k-meshes.", "BoltzTraP2 interpolated the bands from 1,292 k-points that symmetry leaves distinct, and misses further points near the edges by about 2 meV. The crystal's lattice planes lie up to 12.6 Å apart, so each k-point near a band edge was put on a line of 16 across the zone, at right angles to those planes. As a check, the sums were repeated with lines of half as many, and with a Fourier series that is smoother from one line to the next, and on a coarser mesh of the interpolated bands, each time with other random shifts. That changes the given tables of Seebeck coefficients and conductivities by 4% or less, with a coefficient's size taken as at least 86 μV/K and at most 500.", "If the real crystal has a gap, even HSE06 may leave it too narrow or closed, since the structure was relaxed without one, which can move the bonds that set it.", "The undoped values hang on the overlap, and the coefficient above all on the assumption that electrons and holes have the same relaxation time. At 300 K the two sets disagree even in its sign, so the bands alone don't settle it.", "The highest power factor is sought among the dopings of 10¹⁷ to 10²¹ per cm³ that give the coefficient the carriers' own sign, and leave the Fermi level within 0.5 eV of the overlap. At 300, 600 and 900 K it is still rising at one of those limits. At 300, 600 and 900 K its coefficient is under 100 μV/K in size, so the carriers' own conduction of heat would leave a poor thermoelectric.", "The remaining notes are on the crystal's structure and ground state.", "Learned potentials relaxed some other structures of this formula and put them higher, and DFT didn't calculate them, so one may still be lower."]}, "run_times": {"this_property": ["r²SCAN+SOC single point with band energies, 6 runs (36 atoms, 100 k-points): from 1.8 min (bands at 11 k-points) to 4.0 min (bands at 83 k-points) on 16 vCPUs (Intel Xeon), summing to 19 min.", "r²SCAN+SOC single point with band energies, 8 runs (36 atoms, 100 k-points): from 3.9 min (bands at 116 k-points) to 19 min (bands at 117 k-points) on 16 vCPUs (Intel Xeon), summing to 65 min.", "BoltzTraP2, band interpolation and Boltzmann transport, 4 runs (36 atoms, 28 bands): from 27 s (684 irreducible k-points) to 63 s (1,292 irreducible k-points) on 4 vCPUs (AMD EPYC), summing to 2.9 min.", "Together these used 23 vCPU-hours."]}}